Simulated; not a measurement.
{"formula": "Sb4S5Cl2", "space_group": "Pnma", "property": "relaxed structure and formation energy", "method": {"name": "r²SCAN+rVV10", "program": "dft", "known_error": "On crystals of molecules or chains in our tests, it missed measured formation enthalpies by 0.07 eV per atom and volumes by 3% on average. Its competing phases and elements may have used any of our builds. Put on one zero, their energies agreed within 0.13 meV per atom in nine of ten, but about one magnetic run in fifty ended in another state."}, "notes": ["The values with spin–orbit coupling rest on a further run, with no atom moved. All the others leave it out.", "The hull is built from a list of measured and predicted phases of these elements, in the same method. Most of those were relaxed by a learned potential and then loosely by DFT, which in a few left the potential's cell as it was.", "A label such as Sb1 counts that element's sites, in the structure's order.", "The formation energy is relative to rhombohedral Sb, orthorhombic S₈ and Cl₂ molecules.", "Our list of phases has no other structure of this formula, so none was compared.", "The gap in r²SCAN+rVV10 is typically 20 to 30% too narrow, by our tests."], "structure": {"cell": {"a": 10.712, "b": 9.508, "c": 11.179}, "sites": [["Sb", "4c", 0.0479, 0.25, 0.0559], ["Sb", "4c", 0.4513, 0.25, 0.0081], ["Sb", "8d", 0.2244, 0.0367, 0.6744], ["S", "4c", 0.1809, 0.25, 0.5365], ["S", "8d", 0.0111, 0.5559, 0.6537], ["S", "8d", 0.1788, 0.0504, 0.9889], ["Cl", "4c", 0.222, 0.25, 0.24], ["Cl", "4c", 0.4831, 0.25, 0.6652]], "relaxed_in": "r²SCAN+rVV10", "before_relaxation": {"source": "a measured one from the Crystallography Open Database", "space_group": "Pnma", "cell": {"a": 10.63, "b": 9.489, "c": 11.143}, "sites": [["Sb", "4c", 0.0273, 0.25, 0.0546], ["Sb", "4c", 0.4522, 0.25, 0.0089], ["Sb", "8d", 0.225, 0.0361, 0.6755], ["S", "4c", 0.1813, 0.25, 0.539], ["S", "8d", 0.0105, 0.5538, 0.6533], ["S", "8d", 0.1787, 0.0509, 0.9894], ["Cl", "4c", 0.2256, 0.25, 0.2408], ["Cl", "4c", 0.4829, 0.25, 0.6667]]}}, "values": {"formation_energy_eV_per_atom": -0.518, "energy_above_hull_meV_per_atom": 0, "cohesive_energy_eV_per_atom": 3.17, "band_gap_eV": 1.89, "gap_is_direct": false, "least_direct_gap_eV": 1.91, "density_g_per_cm3": 4.19, "volume_Å3_per_atom": 25.88, "magnetic_order": "none", "formation_energy_with_spin_orbit_eV_per_atom": -0.51, "band_gap_with_spin_orbit_eV": 1.85, "least_direct_gap_with_spin_orbit_eV": 1.87, "dimensions_of_bonding": 1, "is_polar": false, "nearest_neighbours_Å": {"Sb–S": 2.46, "Sb–Cl": 2.57}, "neighbours": {"Sb1": "2 S at 2.48 Å and 2 Cl at 2.57 and 2.78 Å [SbS₂Cl₂, all to one side, with angles of 81, 82, 100 and 153°]", "Sb2": "3 S (2 at 2.49 and 1 at 2.51 Å) [SbS₃ trigonal pyramid]", "Sb3": "3 S (2 at 2.46 and 1 at 2.59 Å) and 1 Cl at 2.88 Å [SbS₃Cl, all to one side, with angles of 79 to 158°; 1 more Cl at 3.44 Å]", "S1": "3 Sb (1 at 2.51 and 2 at 2.59 Å)", "S2 and S3": "2 Sb at 2.46 to 2.49 Å (100 to 104° apart)", "Cl1": "3 Sb (1 at 2.78 and 2 at 2.88 Å)", "Cl2": "1 Sb at 2.57 Å"}, "shortest_distances_of_other_pairs_Å": {"Sb–Sb": 3.8}, "lowest_mixture_of_other_formulas": [{"formula": "SbSCl", "space_group": "Pnma", "share_of_atoms": 0.545, "formation_energy_eV_per_atom": -0.685, "structure_is_by_analogy": true}, {"formula": "Sb2S3", "space_group": "Pnma", "share_of_atoms": 0.455, "formation_energy_eV_per_atom": -0.319, "structure_is_from": "the Materials Project"}], "energy_above_that_mixture_meV_per_atom": 0}, "measured": ["Measured at an unlisted temperature: a = 10.630 Å, b = 9.489 Å and c = 11.143 Å (Schulte-Kellinghaus and Krämer, Zeitschrift für Kristallographie 152, 47, 1980; COD 8103590). The relaxed volume is 1.3% larger. In the measured cell, the relaxed fractional coordinates put every atom within 0.22 Å of its measured place. One Sb atom's 2 nearest S in the measured crystal lie at a mean of 2.59 Å, and in the relaxed one the same atoms lie at a mean of 2.48 Å. Either the calculation or the measurement may be at fault, since published coordinates are often much less sure than the cell.", "Measured: volume 25.54 Å³/atom (diffraction)."], "notes_on_the_results": {"notes": ["DFT reaches this structure both by itself and after a learned potential has taken the relaxation's first steps. No distortion of lower symmetry was looked for, except any that an order of spins or orbitals brings, so the crystal may be unstable against one.", "Through its 2 S and 2 Cl, Sb1 shares edges with 2 Sb. Through its 3 S, Sb2 shares corners with 4 Sb (Sb–S–Sb 100 to 107°). Through its 3 S and 1 Cl, Sb3 shares an edge with 1 Sb, and corners with 4 Sb (Sb–S/Cl–Sb 100 to 142°).", "The strongest bonds, judged by their lengths, form chains, and the shortest contact between those is S–Cl at 3.33 Å.", "The relaxed crystal is itself among the listed phases, one from the Materials Project, and the Materials Project or the COD lists a sample in its space group.", "No moments survive from a start with parallel spins.", "The band gap is indirect, from a point near k = (0, 0.22, 0) to Γ. At their nearest, the two edges' k-points lie 0.15 Å⁻¹ apart. The least direct gap lies at Γ. Here k is in the reciprocal axes of the conventional cell."]}, "run_times": {"relaxation_and_ground_state": ["The learned potential PET-MAD, first guess at the structure, which DFT may not use (44 atoms): 22 s on 4 vCPUs (Intel Xeon).", "r²SCAN+rVV10 single point, 2 runs (44 atoms, 8 k-points, spin-polarised): 13 to 19 s each on 16 vCPUs (AMD EPYC).", "r²SCAN+rVV10 single point (44 atoms, 8 k-points): 18 s on 4 vCPUs (AMD EPYC 9R45).", "r²SCAN+rVV10 relaxation, 3 runs (44 atoms): from 21 s (36 k-points, 2 steps) to 37 s (8 k-points, 9 steps) on 16 vCPUs (AMD EPYC), summing to 90 s.", "r²SCAN+rVV10 relaxation (44 atoms, 8 k-points, 7 steps): 5 s on one H100 GPU.", "r²SCAN+rVV10 single point with band energies (44 atoms, 8 k-points, bands at 47 k-points): 4 s on one H100 GPU.", "r²SCAN+rVV10 single point with band energies (44 atoms, 8 k-points, bands at 11 k-points): 51 s on 4 vCPUs (Intel Xeon Platinum 8488C).", "r²SCAN+rVV10+SOC single point with band energies (44 atoms, 8 k-points, bands at 13 k-points): 62 s on 16 vCPUs (AMD EPYC).", "Together these used 55 vCPU-minutes and 8 s of an H100."]}}